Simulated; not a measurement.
{"formula": "K2ZnSb(SH)S3", "space_group": "P-1", "property": "point defect", "of": {"defect": "Se on S's site", "site": ["S", "2i", 0.0062, 0.8049, 0.2948]}, "method": {"name": "r²SCAN supercell at one k-point, searched from several starting structures in PBEsol, corrected for its size, and set against HSE06's band edges", "program": "VASP 6.6.1, with our DFT code for the band edges and the permittivity, and pydefect 0.10.1 for the correction"}, "notes": ["The band edges are HSE06's, by our DFT code, 3.7 eV apart. Aligned by the mean electrostatic potential, HSE06's valence-band top lies 0.36 eV below r²SCAN's, and its conduction-band bottom 0.20 eV above r²SCAN's, whose gap is 3.13 eV with the supercell's settings. These values leave out spin–orbit coupling, which narrows the ground state's gap by 0.03 eV. Unless it is said below, a deep level stays put while those edges move, so its depth changes by that edge's shift.", "An electron that might trap itself beside it wasn't sought. Only the nearest neighbours are listed, so longer bonds may be left out.", "The remaining notes are on the crystal's structure and ground state.", "The gap in r²SCAN is typically 20 to 30% too narrow, by our tests."], "caution": "Some of these results are doubtful; see the notes after them.", "values": {"stable_charges": null, "transition_levels": null, "formation_energy_with_fermi_level_at_valence_band_top_eV": null, "formation_energy_with_fermi_level_in_mid_gap_eV": null}, "structure": {"cell": {"a": 7.101, "b": 7.383, "c": 8.703, "alpha": 78.2, "beta": 89.04, "gamma": 86.51}, "sites": [["K", "2i", 0.205, 0.154, 0.0563], ["K", "2i", 0.268, 0.8866, 0.5828], ["Zn", "2i", 0.2617, 0.6241, 0.2147], ["Sb", "2i", 0.2523, 0.395, 0.6188], ["H", "2i", 0.4009, 0.6319, 0.9069], ["S", "2i", 0.0062, 0.8049, 0.2948], ["S", "2i", 0.2192, 0.6129, 0.9501], ["S", "2i", 0.3041, 0.3216, 0.3589], ["S", "2i", 0.4956, 0.1804, 0.7573]], "relaxed_in": "r²SCAN", "starting_structure": "a calculated one from the Open Quantum Materials Database"}, "ground_state": {"method": "r²SCAN", "program": "our DFT code", "energy_above_hull_meV_per_atom": 0, "magnetic_order": "none"}, "notes_on_the_results": {"notes": ["Charges from +2 to −4 were calculated, in a supercell of 54 atoms whose images lie 10.6 Å apart. There, at one mean-value k-point, away from Γ, VASP relaxed 28 defect structures with PBEsol, and then, with r²SCAN, the best at each charge that the defect held. A relaxation stops, often at its first step in the second functional, once it is predicted to gain under 4 meV more in the first or 8 meV in the second, and that gain is counted. One that runs out of steps may have up to 50 meV left. The size correction (after Kumagai and Oba) uses a static permittivity of 6.4 to 9.7 by axis. Of three sites it is on the one that is lowest at a charge of 0, by 0.01 and 0.15 eV in PBEsol. Its other charges were started only there, and on another site its levels may differ. Of the four sites that S has, only three were calculated.", "The defect's levels aren't settled, since at a charge of −4 the whole cell rearranged. Started from the same rearrangement, the perfect supercell gains nothing that matters in PBEsol, so the rearrangement is the defect's own, and reaches too far for this cell.", "The study goes on without counting those runs of the defect, so none of the numbers below is settled. As the Fermi level rises through the gap, the defect's charge goes from +1 to 0, then −2, then −3. (+1/0) lies 0.35 eV above the valence-band top and 3.34 eV below the conduction-band bottom: its hole traps itself on and around one Se (one with 4 K, 1 Sb and 1 Zn neighbours). That comes from the closed shell's own orbital, counted from the band edge, which avoids the self-interaction that spreads such a carrier. This level moves with that edge, so HSE06's shift is no part of its depth. (0/−2) lies 3.11 eV above the valence-band top and 0.58 eV below the conduction-band bottom. It takes more than one electron at once (negative U), and there the charge −1 lies 0.20 eV higher. (−2/−3) lies 3.66 eV above the valence-band top and 0.03 eV below the conduction-band bottom.", "At a charge of 0, it has 1 Zn at 2.47 Å and 1 Sb at 2.57 Å, where S had 1 Zn at 2.37 Å and 1 Sb at 2.44 Å. At a charge of −2, it has 1 Zn at 2.48 Å and 1 Sb at 2.57 Å, where S had 1 Zn at 2.37 Å and 1 Sb at 2.44 Å, and one Sb atom has moved 0.7 Å towards the defect's site. At a charge of −3, with one unpaired electron and 78% of the atoms' spin on two Sb and two S, it has 1 Zn at 2.52 Å and 1 Sb at 2.57 Å, where S had 1 Zn at 2.37 Å and 1 Sb at 2.44 Å, and one Sb atom has moved 0.8 Å towards the defect's site. At a charge of +1 the defect has the trapped hole. 44% of its orbital is on one Se, with 39% in all on two S nearby. The Se's bond to Zn, of 2.47 Å, lengthens by 0.08 Å, its bond to Sb, of 2.57 Å, lengthens by 0.02 Å, and its 4 bonds to K, of 3.28 to 3.44 Å, lengthen by between 0.06 and 0.25 Å. The Se moves 0.26 Å relative to those neighbours. Of the atoms that hold it, one S and one Se close from 3.75 to 3.23 Å.", "Formation energy, not settled: 0.14 eV with the Fermi level in mid-gap (−0.21 eV at the valence-band top and −1.06 eV at the conduction-band bottom), with chemical potentials, counted from the elements at 0 K, of 0.00 eV for Se and −0.08 eV for S, in equilibrium with solid ZnS from the Materials Project, solid KSbS₂ from the Materials Project, solid K₃SbS₄ from the Materials Project and solid K₃SbSe₄ from the Materials Project. By these energies the crystal can't form from H₂ at 1000 K and 1 bar (−0.71 eV for H), so the growth that needs the least of that gas is taken, whether or not it is the best. Where the energy is below zero, the defect would form until it had moved the Fermi level.", "At a charge of −2 the defect can capture a hole from the valence-band top, which frees 2.90 eV. Its luminescence isn't settled, since its levels aren't, so these numbers are only for information. The atoms then move, by 14.3 amu^½ Å in mass-weighted distance, and give 0.75 eV to phonons, so the emission peaks at 2.15 eV. Of that relaxation, 0.11 eV is the correction for the cell's size, mostly for the ions' polarisation beyond it. The motion and its forces are only those within the cell. By the forces that set off that motion, the phonons' mean energy is 19 meV, and so the Huang–Rhys factor is 39. That makes the band 0.28 eV wide at half its height in the cold, and 0.47 eV at 300 K. The two states' parabolas cross 1.5 eV up, which is the classical barrier to capture without light. Any error in HSE06's gap passes into these energies. This capture is at the level (−1/−2), 2.90 eV above the valence-band top and 0.79 eV below the conduction-band bottom. That isn't among the levels above, since the state at a charge of −1 misses being stable by 0.20 eV where it comes nearest. In that state, with one unpaired electron and 78% of the atoms' spin on two Sb, one Se and one S, it has 1 Zn at 2.42 Å and 1 Sb at 2.84 Å, where S had 1 Zn at 2.37 Å and 1 Sb at 2.44 Å.", "At a charge of −4 at least one starting structure didn't settle, or rearranged the whole cell, and is left out. That near the conduction-band bottom, and at so high a charge, (−2/−3) may not lie in the gap at all, given the error of the correction for the cell's size.", "These further numbers aren't settled. Another state at a charge of −4 isn't counted, since the whole cell rearranged. If it is counted, then by r²SCAN's own states, at +2, +1, 0, −1, −2, −3 and −4, without the trapped one, (−2/−4) lies 0.47 eV below the conduction-band bottom."], "on_the_method": {"known_error": "This sort of defect wasn't checked systematically, but donors' levels deeper than 0.1 eV were 0.4 eV from measured ones on average, and anion vacancies' 0.6 eV; formation energies were 0.5 eV off for Schottky and Frenkel pairs, nearly all in halides, and a like calculation of neutral oxygen vacancies was 0.8 eV off."}}, "run_times": {"this_property": ["Our DFT code, r²SCAN single point (18 atoms, 24 k-points): 14 s on 4 vCPUs (AMD EPYC).", "Our DFT code, HSE06 single point with band energies (18 atoms, 18 k-points, bands at 5 k-points): 3.5 min on 16 vCPUs (AMD EPYC).", "Our DFT code, r²SCAN single point with band energies (18 atoms, 48 k-points, bands at 4 k-points): 6 s on 16 vCPUs (AMD EPYC).", "Our DFT code, r²SCAN DFPT Γ-point phonons, permittivity and Born charges with their ground state (18 atoms, 24 k-points, further k-points of its own for the field's response): 75 s on 16 vCPUs (AMD EPYC).", "pydefect, finite-size charge corrections, 59 runs: 2 to 7 s each on 4 vCPUs, summing to 3.2 min.", "Its runs, timed or not, include those on the perfect crystal, and any on an element, but not those behind its hull of competing phases."]}}